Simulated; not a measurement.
{"formula": "Sr3ZnIrO6", "space_group": "C2/c", "property": "effective masses", "method": {"name": "r²SCAN without spin–orbit coupling or phonons, as the bare bands' conductivity masses, averaged over each edge's carriers at 300 K", "program": "The DFT code and BoltzTraP2 26.3.1", "known_error": "We have no test on magnets or on bands as narrow as its electrons', whose masses depend strongly on the functional, and whose real carriers often hop as small polarons."}, "notes": ["A carrier's mass is the harmonic mean over directions.", "The distance to the next band is the least at one k-point, among the states within 0.1 eV of the edge.", "A density-of-states mass is that of one band with both spins which would hold as many carriers.", "Spin–orbit coupling on its heavy atoms can change the masses markedly.", "The moments are held in their order, which a real crystal may have lost at 300 K. Another order, even of nearly the same energy, can halve or double a heavy mass.", "Coordinates of k are in the reciprocal axes of the conventional cell.", "The remaining notes are on the crystal's structure and ground state.", "The ground state's two gaps alone don't show whether spin–orbit coupling has inverted the bands.", "The magnetic orders were compared without spin–orbit coupling, which is strong on Ir, and can change which is lowest.", "r²SCAN can choose the wrong magnetic order, or give one to a crystal that really has none."], "caution": "Some of these results are doubtful; see the notes after them.", "structure": {"cell": {"a": 9.487, "b": 9.603, "c": 6.589, "beta": 92.93}, "sites": [["Sr", "4e", 0, 0.1136, 0.25], ["Sr", "8f", 0.1803, 0.4316, 0.3852], ["Zn", "4e", 0, 0.7466, 0.25], ["Ir", "4c", 0.25, 0.25, 0], ["O", "8f", 0.0562, 0.3446, 0.0266], ["O", "8f", 0.1287, 0.0898, 0.9029], ["O", "8f", 0.2342, 0.3196, 0.7149]], "relaxed_in": "r²SCAN", "starting_structure": "a calculated one from the Materials Project"}, "values": {"electron_mass_mₑ": 4.2, "electron_masses_by_direction_mₑ": {"at 41° from the normal to the ab plane": 2.1, "along b": 7.4, "at 41° from a": 9.3}, "electron_density_of_states_mass_mₑ": 4.5, "effective_density_of_conduction_states_at_300_K_per_cm3": 2.4e+20, "conduction_bottom_at": "near k = (0.64, 0.05, −0.06)", "distance_to_the_next_conduction_band_of_its_spin_eV": 0.01, "distance_to_the_conduction_bottom_of_the_other_spin_eV": 2.25, "hole_mass_mₑ": 2.5, "hole_masses_by_direction_mₑ": {"at 19° from the normal to the bc plane": 1.2, "at 19° from c": 3.8, "along b": 10}, "hole_density_of_states_mass_mₑ": 1.9, "effective_density_of_valence_states_at_300_K_per_cm3": 6.7e+19, "valence_top_at": "zone-boundary point k = (0, 1, 0)", "distance_to_the_next_valence_band_of_its_spin_eV": 0.26, "distance_to_the_valence_top_of_the_other_spin_eV": 0.2}, "ground_state": {"method": "r²SCAN", "program": "dft", "energy_above_hull_meV_per_atom": 0, "magnetic_order": "ferromagnetic"}, "notes_on_the_results": {"notes": ["HSE06 puts the conduction bottom at zone-boundary point k = (0, 1, 0), so the electrons' masses may differ from these.", "The gap of these bands, 0.15 eV, is well under HSE06's, 1.41, but HSE06 can overstate the gaps of such compounds, so either may be the nearer.", "The real crystal may be a metal, without these band edges.", "The remaining notes are on the crystal's structure and ground state.", "The crystal's relaxation began in space group R-3c with 22 atoms in the primitive cell, and didn't keep that symmetry.", "Without a U, the gap in r²SCAN of a compound with moments on an open d shell can be several times too narrow."]}, "run_times": {"this_property": ["r²SCAN single point with band energies, 6 runs (22 atoms, 128 k-points, spin-polarised): from 23 s (bands at 1 k-point) to 2.9 min (bands at 320 k-points) on 16 vCPUs (AMD EPYC), summing to 7.8 min.", "BoltzTraP2, band interpolation and Boltzmann transport (22 atoms, 8 bands, 562 irreducible k-points): 6 s on 4 vCPUs (AMD EPYC).", "Together these used 2.1 vCPU-hours."]}}